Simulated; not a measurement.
{"formula": "CdBeSe2", "space_group": "Pna2_1", "property": "Pockels effect", "method": {"name": "r²SCAN perturbation theory for χ⁽²⁾, the Raman tensors, the Born charges and the vibrations at Γ, in a clamped cell at 0 K and at low optical frequency", "program": "The DFT code, with our own scripts for combining those by Veithen, Gonze and Ghosez's formula", "known_error": "In our tests on ten bulk crystals with gaps over 1.5 eV in r²SCAN, a main entry was typically 16% from the measured one and 0.6 to 1.3 times it, but three or four times off against films of AlN and GaN, and other entries were rougher."}, "notes": ["r is in Voigt's notation, with x, y and z along a, b and c. Symmetry gives the entries that aren't listed, and all change sign in the inverted crystal.", "Each largest value is over all polarisations of the light and directions of the field. The field's sense, which isn't given, is the one that makes r positive, and its parts' signs follow that.", "A field E changes the refractive index n by −n³rE/2.", "The remaining notes are on the crystal's structure and ground state.", "The gap in r²SCAN is typically 20 to 30% too narrow, by our tests."], "values": {"largest_r_pm_per_V": 2.21, "largest_n3r_pm_per_V": 33.9, "largest_n3r_over_the_permittivity_along_the_field_pm_per_V": 3.5, "of_the_largest_r": {"light_polarised": "along c", "field": "along c", "electrons_part_pm_per_V": 2.07, "ions_part_pm_per_V": 0.14, "clamped_permittivity_along_the_field": 9.69, "vibrations_that_give_most": [{"frequency_cm-1": 109, "part_pm_per_V": 0.54, "kinetic_energy": "70% on Se and 23% on Cd"}, {"frequency_cm-1": 461, "part_pm_per_V": -0.33, "kinetic_energy": "96% on Be"}, {"frequency_cm-1": 191, "part_pm_per_V": -0.32, "kinetic_energy": "81% on Se and 17% on Cd"}]}, "r_pm_per_V": {"r33": 2.21, "r23": -1.41, "r42": -1.11, "r51": -0.84, "r13": -0.58}, "electrons_parts_pm_per_V": {"r33": 2.07, "r23": -1.01, "r42": -1.02, "r51": -0.6, "r13": -0.63}, "ions_parts_pm_per_V": {"r33": 0.14, "r23": -0.4, "r42": -0.09, "r51": -0.24, "r13": 0.05}, "refractive_indices_for_light_polarised": {"along a": 2.423, "along b": 2.49, "along c": 2.483}}, "structure": {"cell": {"a": 6.785, "b": 8.032, "c": 6.525}, "sites": [["Cd", "4a", 0.0887, 0.1227, 0], ["Be", "4a", 0.0719, 0.6258, 0.0014], ["Se", "4a", 0.0534, 0.5982, 0.6575], ["Se", "4a", 0.109, 0.1518, 0.5961]], "relaxed_in": "r²SCAN", "starting_structure": "a calculated one from the Alexandria database"}, "ground_state": {"method": "r²SCAN", "program": "dft", "energy_above_hull_meV_per_atom": 26, "magnetic_order": "none"}, "notes_on_the_results": {"notes": ["The electrons' response keeps r²SCAN's own gap, which is about 2.4 eV on its k-mesh, though a mesh can miss the band edges. The cell is clamped, as above its acoustic resonances, so the part that a piezoelectric strain adds is left out.", "The product n³r is largest for about the same light and field as r.", "The ratio of n³r to the clamped permittivity along the field is largest for about the same light and field as r."]}, "run_times": {"this_property": ["r²SCAN DFPT Raman tensors and χ⁽²⁾ with their ground state (16 atoms, 48 k-points, 180-point k-mesh for the density and further k-points of its own for the field's response): 3.3 min on 16 vCPUs (AMD EPYC).", "r²SCAN DFPT Γ-point phonons, permittivity and Born charges with their ground state (16 atoms, 48 k-points, further k-points of its own for the field's response): 2.9 min on 16 vCPUs (AMD EPYC).", "Together these used 98 vCPU-minutes."]}}